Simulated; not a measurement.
{"formula": "LiEu2IrO6", "space_group": "P2_1/c", "property": "Bader charges", "method": {"name": "r²SCAN, with Bader's analysis of the density", "program": "our DFT code", "known_error": "In our tests on over 100 crystals, our DFT code's and VASP's mean charges of an element differed by 0.01 e in the median, and by about 0.3 e at most, in perchlorates, where our DFT code's match a calculation with all the electrons."}, "notes": ["A Bader charge is not an oxidation state: in a salt it's usually smaller, and in an alloy it also counts how the atoms share the space.", "Our own script averages the atoms' charges, and gives any maximum of the density on a bond between two like atoms of a non-metal or metalloid to those atoms.", "Electrons between the atoms, as in an electride, count as an atom's unless the density has a maximum there.", "The values leave out spin–orbit coupling.", "The remaining notes are on the crystal's structure and ground state.", "r²SCAN can make the volume of a compound of divalent Eu 5% too small. It also binds trivalent Eu too weakly, by about 0.6 eV for each Eu atom beyond its usual error, in our test against measurement.", "The magnetic orders were compared without spin–orbit coupling, which is strong on Ir, and can change which is lowest.", "r²SCAN can give a metal moments that are too large, or that the real one lacks, and can choose the wrong order."], "caution": "The crystal's structure or ground state is in some doubt; see the notes after the results.", "values": {"mean_charges_e": {"Li": 0.91, "Eu": 2.01, "Ir": 2.08, "O": -1.17}, "mean_basin_volumes_Å3": {"Li": 2.9, "Eu": 15.0, "Ir": 10.6, "O": 12.4}}, "structure": {"cell": {"a": 5.421, "b": 5.679, "c": 9.337, "beta": 125}, "sites": [["Li", "2a", 0, 0, 0], ["Eu", "4e", 0.2361, 0.0618, 0.748], ["Ir", "2d", 0.5, 0, 0.5], ["O", "4e", 0.1583, 0.1848, 0.4557], ["O", "4e", 0.2704, 0.7095, 0.4518], ["O", "4e", 0.3463, 0.0263, 0.2557]], "relaxed_in": "r²SCAN", "starting_structure": "a measured one from the Crystallography Open Database"}, "ground_state": {"method": "r²SCAN", "program": "our DFT code", "energy_above_hull_meV_per_atom": 0, "magnetic_order": "ferrimagnetic"}, "notes_on_the_results": {"notes": ["The remaining notes are on the crystal's structure and ground state.", "Its Eu has a moment of about 6 μB, which marks it as trivalent, or nearly so. The real trivalent ion has no moment in its ground state, since its orbital moment, which is left out here, cancels its spin. r²SCAN also puts its one empty majority-spin 4f level at or just above the Fermi level, which closes any real gap or makes it far too narrow.", "r²SCAN puts europium's filled 4f states too high, which often closes a gap, and then makes its magnetic order unreliable. In that functional the crystal's electrons nearly fill whole bands, so the real one may well be a semiconductor."]}, "run_times": {"this_property": ["Our DFT code, r²SCAN single point with Bader charges (20 atoms, 378 k-points, spin-polarised): 2.5 min on 16 vCPUs (AMD EPYC)."]}}